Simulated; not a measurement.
{"formula": "Sr3CaSn4O12", "space_group": "Pm", "property": "lattice thermal conductivity", "of": {"temperature_K": 300}, "method": {"name": "the phonons' Boltzmann equation with three-phonon, four-phonon and isotope scattering, and wave-like tunnelling between branches, on forces from r²SCAN", "program": "The DFT code, phono3py 4.13 and FourPhonon 1.3, with our own scripts for the force constants", "known_error": "In our test of r²SCAN near 300 K on 44 crystals that are bonded in three dimensions, it lay typically 13% above single crystals' measured values and 50% above polycrystals', and one in ten was off by a factor of 2."}, "notes": ["Sr and Ca are ordered here on sites with like surroundings, over which a real sample may mix them at random. The conductivity is the ordered model's. Scattering by disorder is left out, so the disordered alloy's may be several times lower, above all where it mixes unlike masses.", "The conductivity is a mean over directions, for the perfect lattice as it is at 0 K, whether or not that survives to this temperature.", "The force constants were fitted to the forces in 142 randomly displaced supercells, with Born charges found by perturbation theory with r²SCAN.", "The strongest bonds set the cubic forces' share, which says little of a loosely held atom.", "The carriers' medians are weighted by the heat that each mode carries, and that of the free path needn't be the product of the other two. These medians follow whichever modes still carry the heat, so more scattering can raise them.", "Branches are counted from the lowest at each wavevector.", "The phonons' mesh has 405 wavevectors, and a listed mode's share of the heat is that of all its equivalent wavevectors together. The modes nearest Γ also stand for the longer waves that the mesh misses, so their shares, and those of the lowest frequencies, depend on the mesh.", "Tunnelling between branches is in the conductivity, and is left out of the shares of the heat and of the medians.", "An element's sites are numbered in the order in which the structure lists them.", "Wavevectors q are in the reciprocal axes of the conventional cell.", "The values leave out spin–orbit coupling.", "The remaining notes are on the crystal's structure and ground state.", "The gap in r²SCAN is typically 20 to 30% too narrow, by our tests."], "structure": {"cell": {"a": 5.672, "b": 8.047, "c": 5.721, "beta": 89.93}, "sites": [["Sr", "1a", 0, 0, 0], ["Sr", "1a", 0.4836, 0, 0.4932], ["Sr", "1b", 0.4975, 0.5, 0.5594], ["Ca", "1b", 0.9841, 0.5, 0.0738], ["Sn", "2c", 0.4922, 0.2523, 0.0279], ["Sn", "2c", 0.993, 0.2517, 0.5307], ["O", "1a", 0.5627, 0, 0.0372], ["O", "1a", 0.9206, 0, 0.5507], ["O", "1b", 0.0632, 0.5, 0.4916], ["O", "1b", 0.4007, 0.5, 0.0158], ["O", "2c", 0.2069, 0.2113, 0.244], ["O", "2c", 0.2836, 0.2151, 0.7393], ["O", "2c", 0.708, 0.288, 0.3127], ["O", "2c", 0.787, 0.299, 0.8224]], "relaxed_in": "r²SCAN", "starting_structure": "a calculated one from the Materials Project"}, "values": {"conductivity_W_per_m_K": 4.5, "conductivity_by_axis_W_per_m_K": {"a": 4.6, "b": 4.4, "c": 4.5}, "isotopically_pure_conductivity_W_per_m_K": 4.5, "conductivity_in_100_nm_grains_W_per_m_K": 3.2, "frequency_below_which_heat_is_carried_in_100_nm_grains_cm-1": {"50%": 79, "90%": 363}, "percent_of_heat_by_the_lowest_three_branches_in_100_nm_grains": 61, "lattice_thermal_diffusivity_mm2_per_s": 1.8, "isochoric_heat_capacity_MJ_per_m3_K": 2.56, "heat_carriers": {"median_free_path_nm": 41, "median_speed_km_per_s": 3.4, "median_lifetime_ps": 11, "percent_of_heat_capacity_that_carries_half_the_heat": 0.44}, "frequency_below_which_heat_is_carried_cm-1": {"50%": 65, "90%": 258}, "percent_of_heat_by_frequency_cm-1": {"0 to 50": 36, "50 to 100": 38, "100 to 150": 5, "150 to 200": 8, "200 to 250": 3, "250 to 300": 2, "300 to 350": 2, "350 to 400": 1, "400 to 450": 1, "450 to 500": 0, "over 500": 5}, "percent_of_heat_by_branch": {"1": 21, "2": 25, "3": 27, "4": 1, "5": 1, "6": 0, "7 to 60": 24}, "modes_that_carry_the_most_heat": [{"branch": 3, "at": "q = (1/9, 0, 0)", "equivalent_wavevectors": 2, "frequency_cm-1": 43, "speed_km_per_s": 6.4, "lifetime_ps": 39, "percent_of_heat": 5.1}, {"branch": 3, "at": "q = (0, 0, 1/9)", "equivalent_wavevectors": 2, "frequency_cm-1": 42, "speed_km_per_s": 6.3, "lifetime_ps": 29, "percent_of_heat": 3.6}, {"branch": 3, "at": "q = (0, 1/5, 1/9)", "equivalent_wavevectors": 4, "frequency_cm-1": 70, "speed_km_per_s": 6.3, "lifetime_ps": 14, "percent_of_heat": 3.6}, {"branch": 3, "at": "q = (1/9, 1/5, 0)", "equivalent_wavevectors": 4, "frequency_cm-1": 70, "speed_km_per_s": 6.2, "lifetime_ps": 12, "percent_of_heat": 3.1}, {"branch": 2, "at": "q = (1/9, 0, 0)", "equivalent_wavevectors": 2, "frequency_cm-1": 24, "speed_km_per_s": 3.7, "lifetime_ps": 55, "percent_of_heat": 2.4}, {"branch": 3, "at": "q = (0, 1/5, 0)", "equivalent_wavevectors": 2, "frequency_cm-1": 55, "speed_km_per_s": 6.4, "lifetime_ps": 13, "percent_of_heat": 2.3}, {"branch": 1, "at": "q = (0, 1/5, 0)", "equivalent_wavevectors": 2, "frequency_cm-1": 31, "speed_km_per_s": 3.6, "lifetime_ps": 39, "percent_of_heat": 2.2}, {"branch": 2, "at": "q = (0, 0, 1/9)", "equivalent_wavevectors": 2, "frequency_cm-1": 25, "speed_km_per_s": 3.9, "lifetime_ps": 41, "percent_of_heat": 2.0}], "heat_capacity_weighted_anharmonic_linewidth_percent_of_frequency": 2.6, "cubic_forces_at_classical_thermal_displacements_percent_of_harmonic": 15, "four_phonon_percent_of_heat_carrying_phonons_scattering": 11, "tunnelling_percent_of_conductivity": 12}, "ground_state": {"method": "r²SCAN", "program": "dft", "energy_above_hull_meV_per_atom": 8, "magnetic_order": "none"}, "notes_on_the_results": {"notes": ["The conductivity would be 12% higher without four-phonon scattering, and unchanged in the relaxation-time approximation.", "Our own correction for the longest sound waves, which phono3py's mesh samples poorly, gives 15% of the conductivity.", "The grains' walls are taken to scatter every phonon. The conductivity in grains includes 0.56 W/(m K) of tunnelling, which was calculated again with the walls' scattering added to the modes' widths.", "Tunnelling isn't calculated again for the mean values without four-phonon scattering and with one isotope of each element, but is held at 0.56 W/(m K).", "By the fitted force constants, the lowest optical mode at Γ is 100 cm⁻¹, with 45% of its kinetic energy on Sr (24% on Sr1 and 11% on Sr3), 28% on Sn (14% on Sn1 and 13% on Sn2), 18% on O and 10% on Ca; and the lowest mode of the waves that double the cell, at q = (0, 1/2, 0), is 68 cm⁻¹, with 44% of its kinetic energy on Sn (23% on Sn1 and 21% on Sn2), 36% on Sr (18% on Sr1 and 17% on Sr2) and 18% on O. A mode can be low because its atoms are heavy, so these shares needn't show which atom is held most loosely.", "A separate calculation of its harmonic spectrum, by frozen waves, found no imaginary mode at its own wavevectors."]}, "run_times": {"this_property": ["Drawing of randomly displaced supercells: 4 s on 4 vCPUs (AMD EPYC).", "r²SCAN single point, 144 runs: from 5 s (60 atoms, 6 k-points) to 30 s (100 atoms, 2×2×2 k-mesh) on 16 vCPUs, summing to 30 min.", "r²SCAN single point, 2 runs (60 atoms, 4 k-points): 18 to 20 s each on 4 vCPUs (Intel Xeon).", "r²SCAN DFPT permittivity and Born charges with their ground state (20 atoms, 60 k-points, further k-points of its own for the field's response): 31 s on 16 vCPUs (AMD EPYC).", "phono3py and FourPhonon, phonon Boltzmann transport with three-phonon scattering and randomly sampled four-phonon processes, after a fit of force constants to given forces (20 atoms, 405 three-phonon q-points): 16 min on 16 vCPUs (AMD EPYC).", "Together these used 13 vCPU-hours."]}}